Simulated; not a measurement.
{"formula": "MgB2", "space_group": "P6/mmm", "property": "the optical frequencies, with the atoms that move in each", "method": {"name": "lattice dynamics at Γ, starting from the crystal as relaxed in HSEsol", "program": "our DFT code", "run_in": "HSEsol", "as_run": ["Our DFT code calculated the vibrations at Γ from displacements in HSEsol, for the relaxed crystal. No second code here has checked a metal's vibrations in a hybrid."], "in_general": "The harmonic frequencies at the zone centre of the primitive cell are calculated in the ground state's own method and magnetic order, for a metal or an insulator. They leave out the longitudinal shift, anharmonicity and the rest of the zone, so they can't show that a crystal is stable. Against 15 or more crystals' measurements, r²SCAN's and HSE06's highest frequency was typically 2 or 3% off, more if soft. Our DFT code gives the force constants, or VASP the forces on displaced atoms, from which our own scripts take them. The scripts impose the crystal's symmetry and the acoustic sum rule, and find the modes."}, "caution": "Some of these results are doubtful; see the notes after them.", "structure": {"cell": {"a": 3.063, "c": 3.475}, "sites": [["Mg", "1a", 0, 0, 0], ["B", "2d", "1/3", "2/3", 0.5]], "relaxed_in": "HSEsol", "starting_structure": "a measured one from the Crystallography Open Database"}, "values": {"lowest_optical_vibration_at_Γ_in_cm⁻¹": 353, "highest_vibration_at_Γ_without_the_longitudinal_shift_in_cm⁻¹": 740}, "notes_on_the_results": {"notes": ["Our DFT code calculated the vibrations at Γ from displacements in HSEsol, for the relaxed crystal. No second code here has checked a metal's vibrations in a hybrid.", "Optical vibrations at Γ in cm⁻¹, each with the element that has the largest share of its kinetic energy: 353 (×2, 53% B), 407 (53% B), 416 (×2, 100% B), 740 (100% B).", "Each element's frequency in cm⁻¹, if one of its atoms moved in every primitive cell, all in step, with the other atoms held, as a root mean square over sites and directions: Mg 255 and B 431. That leaves out the forces between an atom and its own copies, the nearest 3.1 Å away, so an atom that moved alone could be far faster. The root mean square of all the frequencies at Γ, with the three acoustic ones as zero, is 381 cm⁻¹.", "The forces are far from proportional to the displacements, so these frequencies are rough."], "on_the_method": {"caveats": ["The forces are far from proportional to the displacements, so these frequencies are rough."]}}, "run_times": {"this_calculation": ["Our DFT code, HSEsol finite-difference Γ-point phonons with their ground state (3 atoms, 8,379 k-points): 7.7 min on 32 vCPUs (Intel Xeon).", "Our DFT code, r²SCAN single point with band energies (3 atoms, 1,859 k-points, bands at 500 k-points): 2 s on 4 vCPUs (Intel Xeon).", "Together these used 4.1 vCPU-hours."]}}